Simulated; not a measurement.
{"formula": "RuRh2Pt3", "space_group": "P2_1/m", "property": "electric field gradients and quadrupole couplings", "method": {"name": "r²SCAN", "program": "dft", "known_error": "In our tests on 74 crystals, none a known magnet or with a U, 83 quadrupole couplings lay typically 10% from the measured ones, but small ones can be far off, and in four salts with nearly degenerate d orbitals Fe's Mössbauer splittings were mostly 1.6 to 3 times too large."}, "notes": ["Spin–orbit coupling is left out, which can move the gradients at and beside Pt. In our tests it moved some heavy elements' by next to nothing, and Bi's in Bi₂Se₃ by over half.", "The gradients are those of the magnetic state, whose order, uneven filling of the orbitals or slight distortion can give a site a gradient or an asymmetry that the structure's symmetry forbids.", "The remaining notes are on the crystal's structure and ground state.", "The magnetic orders were compared without spin–orbit coupling, which is strong on Ru, and can change which is lowest."], "caution": "Some of these results are doubtful; see the notes after them.", "structure": {"cell": {"a": 5.483, "b": 3.863, "c": 8.198, "beta": 90.16}, "sites": [["Ru", "2e", 0.1235, 0.25, 0.2464], ["Rh", "2e", 0.1179, 0.25, 0.9201], ["Rh", "2e", 0.6296, 0.25, 0.5866], ["Pt", "2e", 0.1232, 0.25, 0.5827], ["Pt", "2e", 0.6268, 0.25, 0.2525], ["Pt", "2e", 0.6293, 0.25, 0.9126]], "relaxed_in": "r²SCAN", "starting_structure": "a calculated one from the Alexandria database"}, "values": {"sites": null}, "ground_state": {"method": "r²SCAN", "program": "dft", "energy_above_hull_meV_per_atom": 29, "magnetic_order": "antiferromagnetic", "kind_of_order_is_decided_in_this_method": false}, "notes_on_the_results": {"notes": ["The gradients are for atoms at rest. Vzz is the tensor's principal value of largest size, in 10²¹ V/m², and η its asymmetry. A site's number counts its element's sites in the structure's order. None is given as a value, since a gradient at Pt didn't settle.", "At Pt1, Vzz = +2.12 at 66° to its shortest bond (to Rh) and η = 0.08. A coarser mesh of k-points changes it by 7%.", "At Pt2, Vzz = +1.59 at 21° to its shortest bond (to Ru) and η = 0.47. A coarser mesh of k-points changes it by 22%.", "The gradient at Pt3 didn't settle, since its Vzz of about +0.77 changes by 0.28 on a coarser mesh of k-points.", "By Löwdin's projections, Pt1's d orbitals hold 8.84 electrons, and dxy + dx²−y² − (dxz + dyz)/2 − dz² is −0.01, with z along the axis of Vzz; Pt2's d orbitals hold 8.87 electrons, and dxy + dx²−y² − (dxz + dyz)/2 − dz² is +0.02, with z along the axis of Vzz. These counts move charge from anions to cations, so they compare only between sites with like neighbours, and to about 0.03 electron. A positive imbalance makes Vzz more positive, but uneven p orbitals, which aren't counted, often outweigh it.", "Vzz at other sites: Ru +2.05, Rh1 −1.17, Rh2 −0.87.", "At another element's site that isn't called unsure, a coarser mesh of k-points may change the gradient by up to a quarter, or by 0.04 × 10²¹ V/m² where it is small.", "The remaining notes are on the crystal's structure and ground state.", "The magnetic order is undecided, since the lowest states are too close to rank with confidence. DFT often gives a metal weak moments that the real one lacks, so this one's may not be real.", "Spin–orbit coupling takes the ground state's largest spin moment from 0.61 to 0.42 μB."]}, "run_times": {"this_property": ["r²SCAN single point with electric field gradients, 2 runs (12 atoms, spin-polarised, 800 eV cutoff): 4.8 min (480 k-points) and 13 min (1,056 k-points) on 16 vCPUs (AMD EPYC).", "r²SCAN single point (12 atoms, 480 k-points, spin-polarised): 2.6 min on 16 vCPUs (AMD EPYC).", "Together these used 5.4 vCPU-hours."]}}